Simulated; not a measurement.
{"formula": "SrPd4P2", "space_group": "P4_2/mnm", "property": "Bader charges", "method": {"name": "r²SCAN, with Bader's analysis of the density", "program": "our DFT code", "known_error": "In our tests on over 100 crystals, our DFT code's and VASP's mean charges of an element differed by 0.01 e in the median, and by about 0.3 e at most, in perchlorates, where our DFT code's match a calculation with all the electrons."}, "notes": ["A Bader charge is not an oxidation state: in a salt it's usually smaller, and in an alloy it also counts how the atoms share the space.", "Our own script averages the atoms' charges, and gives any maximum of the density on a bond between two like atoms of a non-metal or metalloid to those atoms.", "Electrons between the atoms, as in an electride, count as an atom's unless the density has a maximum there."], "caution": "The crystal's structure or ground state is in some doubt; see the notes after the results.", "values": {"mean_charges_e": {"Sr": 1.4, "Pd": -0.16, "P": -0.39}, "mean_basin_volumes_Å3": {"Sr": 16.8, "Pd": 16.8, "P": 16.7}}, "structure": {"cell": {"a": 7.953, "c": 3.71}, "sites": [["Sr", "2a", 0, 0, 0], ["Pd", "8i", 0.1655, 0.5891, 0], ["P", "4f", 0.276, 0.276, 0]], "relaxed_in": "r²SCAN", "starting_structure": "a calculated one from the Alexandria database"}, "ground_state": {"method": "r²SCAN", "program": "our DFT code", "energy_above_hull_meV_per_atom": 47, "magnetic_order": "none"}, "notes_on_the_results": {"notes": ["The remaining notes are on the crystal's structure and ground state.", "The crystal lies 47 meV per atom above another structure of this formula, one built by analogy with a form of CePt₄P₂, in space group Pnma."]}, "run_times": {"this_property": ["Our DFT code, r²SCAN single point with Bader charges (14 atoms, 400 k-points): 40 s on 4 vCPUs (AMD EPYC)."]}}